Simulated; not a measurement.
{"formula": "Ba3In2O6", "space_group": "I4/mmm", "property": "point defect", "of": {"defect": "F on O's site", "site": ["O", "4e", 0, 0, 0.3016]}, "method": {"name": "r²SCAN supercell at one k-point, searched from several starting structures in PBEsol, relaxed in VASP, given its energies by single points in our DFT code, corrected for its size, and set against HSE06's band edges", "program": "VASP 6.6.1 for the supercells' structures, with our DFT code for their energies, our DFT code for the band edges and the permittivity, and pydefect 0.10.1 for the correction", "known_error": "Twenty donors' levels were 0.15 eV from measured ones on average, but the seven deeper than 0.1 eV were 0.4 off and the worst 1.4; formation energies were 0.5 eV off for Schottky and Frenkel pairs, nearly all in halides, and a like calculation of neutral oxygen vacancies was 0.8 eV off. All those tests but the oxygen vacancies' had VASP's energies for the supercells, and not our DFT code's. The cells weren't relaxed again in our DFT code, which would usually change the energies only slightly."}, "notes": ["Only the nearest neighbours are listed, so longer bonds may be left out.", "The remaining notes are on the crystal's structure and ground state.", "The gap of an oxide of Zn, Cd, In or tetravalent Sn in r²SCAN is often half the real one."], "caution": "Some of these results are doubtful; see the notes after them.", "values": {"host_band_gap_eV": 2.1, "stable_charges": [1, 0], "further_charges_may_be_stable": true, "transition_levels": [{"charges": "+1/0", "above_valence_band_eV": 2.09, "below_conduction_band_eV": 0.01, "kind": "shallow donor"}], "formation_energy_with_fermi_level_at_valence_band_top_eV": {"+1": -1.44, "0": 0.64}, "formation_energy_with_fermi_level_in_mid_gap_eV": -0.4, "growth_for_these_energies": {"favours_the_defect": "most", "chemical_potentials_from_elements_at_0_K_eV": {"F": -5.15, "O": -3.16}, "in_equilibrium_with": ["solid BaIn₇ (structure by analogy)", "solid BaIn₂O₄ from OQMD", "solid Ba₂InO₃F from the Materials Project"]}}, "structure": {"cell": {"a": 4.203, "c": 21.653}, "sites": [["Ba", "2a", 0, 0, 0], ["Ba", "4e", 0, 0, 0.1831], ["In", "4e", 0, 0, 0.3977], ["O", "4e", 0, 0, 0.3016], ["O", "8g", 0, 0.5, 0.084]], "relaxed_in": "r²SCAN", "starting_structure": "a measured one from the Crystallography Open Database"}, "ground_state": {"method": "r²SCAN", "program": "our DFT code", "energy_above_hull_meV_per_atom": 0, "magnetic_order": "none"}, "notes_on_the_results": {"notes": ["Charges from +1 to −1 were calculated, in a supercell of 99 atoms whose images lie 12.6 Å apart. There, at one mean-value k-point, away from Γ, VASP relaxed eight defect structures with PBEsol, and then, with r²SCAN, the best at each charge that the defect held. A relaxation stops, often at its first step in the second functional, once it is predicted to gain under 4 meV more in the first or 8 meV in the second, and that gain is counted. One that runs out of steps may have up to 50 meV left. The size correction (after Kumagai and Oba) uses a static permittivity of 17 to 25 by axis. Of two sites it is on the one that is lowest at a charge of +1, by 0.09 eV in PBEsol. Its other charges were started only there, and on another site its levels may differ.", "Aligned by the mean electrostatic potential, HSE06's valence-band top lies 0.57 eV below r²SCAN's, and its conduction-band bottom 0.19 eV above r²SCAN's, whose gap is 1.33 eV with the supercell's settings. Unless it is said below, a deep level stays put while those edges move, so its depth changes by that edge's shift.", "The formation energies and levels are from single points in our DFT code with r²SCAN, at the same k-point, on the structures that VASP relaxed: the perfect cell's and the defect's at a charge of +1. The elements' energies are our DFT code's too, as the chemical potentials are. The structures, the spins, the orbitals that decide which states count and the band masses are VASP's. So are r²SCAN's own gap and band edges above.", "The level (+1/0) is shallow: no deeper state of its electron was found by a search that began in PBEsol, and a hydrogen-like model with a calculated band mass of 0.37 free-electron masses binds it by roughly 0.01 eV.", "At a charge of +1, it has 1 In at 2.20 Å and 5 Ba at 2.70 to 3.08 Å, where O had 1 In at 2.08 Å and 5 Ba at 2.57 to 2.99 Å.", "At a charge of −1 the extra electrons spread widely from each of the search's usual starting structures that settled in PBEsol, whose conduction band lies too low. So three distorted starting structures were relaxed again at a k-point where that band lies 0.74 eV higher. None gave a settled structure with those electrons localised in the gap. A DX centre isn't ruled out.", "F₂ and O₂ are taken as no richer than at 1000 K and 1 bar, and all else is at 0 K. With the Fermi level less than 1.44 eV above the valence-band top its energy is below zero, so it would form until it had pushed the Fermi level back."]}, "run_times": {"this_property": ["Our DFT code, r²SCAN single point, 3 runs: from 6 s (11 atoms, 64 k-points) to 68 s (99 atoms, 1 k-point, charged cell) on 4 vCPUs, summing to 2.0 min.", "Our DFT code, HSE06 single point with band energies (11 atoms, 147 k-points, bands at 2 k-points): 84 s on 16 vCPUs (AMD EPYC).", "Our DFT code, r²SCAN single point with band energies (11 atoms, 147 k-points, bands at 4 k-points): 22 s on 4 vCPUs (Intel Xeon).", "Our DFT code, r²SCAN DFPT Γ-point phonons, permittivity and Born charges with their ground state (11 atoms, 100 k-points, further k-points of its own for the field's response): 35 s on 16 vCPUs (AMD EPYC).", "pydefect, finite-size charge corrections, 7 runs: 2 to 3 s each on 4 vCPUs (AMD EPYC), summing to 16 s.", "Its runs, timed or not, include those on the perfect crystal, and any on an element, but not those behind its hull of competing phases."]}}